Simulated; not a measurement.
{"formula": "MgTiWO6", "space_group": "P-31c", "property": "lattice thermal conductivity", "of": {"temperature_K": 300}, "method": {"name": "harmonic phonons by finite displacements in r²SCAN", "program": "Our DFT code for the forces and phonopy 4.13 for the interpolation, with our own scripts for the force constants and sums", "known_error": "In our tests of r²SCAN, 11 of 136 crystals with a measured structure had an imaginary mode, and in 7 crystals whose lowest mode was at 20i to 73i cm⁻¹, VASP's lay within 9 cm⁻¹ of it."}, "notes": ["The values leave out spin–orbit coupling.", "The remaining notes are on the crystal's structure and ground state.", "In a wide-gap oxide of Ti, V, Nb, Ta, Mo or W, the gap in r²SCAN is typically 0 to 15% below the measured edge of absorption, by our tests."], "caution": "Some of these results are doubtful; see the notes after them.", "structure": {"cell": {"a": 5.034, "c": 9.008}, "sites": [["Mg", "2b", 0, 0, 0], ["Ti", "2c", "1/3", "2/3", 0.25], ["W", "2d", "2/3", "1/3", 0.25], ["O", "12i", 0.0059, 0.3557, 0.6345]], "relaxed_in": "r²SCAN", "starting_structure": "a calculated one from the Alexandria database"}, "values": {"conductivity_W_per_m_K": null}, "ground_state": {"method": "r²SCAN", "program": "our DFT code", "energy_above_hull_meV_per_atom": 83, "magnetic_order": "none"}, "notes_on_the_results": {"notes": ["No conductivity was calculated, since the Boltzmann equation needs every phonon to be real.", "There are imaginary modes at 4 of the 4 wavevectors that were calculated. The lowest calculated mode is 112i cm⁻¹ at Γ. It has 52% of its kinetic energy on W and 47% on Ti, and moves the atoms mostly along c. Ti moves furthest. So the crystal would distort at 0 K, unless zero-point motion prevents it. Heat can make such a structure stable, which harmonic phonons can't show."]}, "run_times": {"this_property": ["Our DFT code, r²SCAN single point (18 atoms, 96 k-points): 24 s on 4 vCPUs (Intel Xeon).", "Our DFT code, r²SCAN single point, 47 runs: from 7 s (18 atoms, 96 k-points) to 40 s (36 atoms, 48 k-points) on 16 vCPUs, summing to 15 min.", "Our DFT code, r²SCAN DFPT permittivity and Born charges with their ground state (18 atoms, 48 k-points, further k-points of its own for the field's response): 17 s on 16 vCPUs (Intel Xeon).", "phonopy, phonon spectrum and thermal properties from given force constants (18 atoms): 5 s on 4 vCPUs (AMD EPYC).", "phonopy, phonon density of states from given force constants (18 atoms): 3 s on 4 vCPUs (AMD EPYC).", "Together these used 4.2 vCPU-hours."]}}